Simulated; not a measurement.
{"formula": "RbBrO4", "space_group": "Pnma", "property": "infrared spectrum", "method": {"name": "r²SCAN, from the harmonic vibrations at Γ and the Born charges", "program": "dft", "known_error": "In our tests of r²SCAN on 200 measured infrared and Raman lines of 41 crystals, half of the frequencies were within 1.6% and nine in ten within 7%, soft ones worst, but no intensity was compared with a measurement."}, "notes": ["By symmetry, the optical modes are 11Ag + 7B1g + 11B2g + 7B3g, seen in Raman spectra alone; 10B1u + 6B2u + 10B3u, seen in infrared spectra alone; and 7Au, seen in neither.", "Only a few kinds of bond are examined in naming a mode's motion, so it may also stretch others.", "The lines are at their harmonic, transverse frequencies. Stability away from Γ wasn't calculated. Intensities are areas, averaged over directions and for a mole of the formula as it's written. A relative one has the largest as 100, and is null where symmetry forbids the line. Brackets give the direction of the field that is absorbed. Only the main shares of the kinetic energy are given.", "The remaining notes are on the crystal's structure and ground state.", "The gap in r²SCAN is typically 20 to 30% too narrow, by our tests."], "caution": "Some of these results are doubtful; see the notes after them.", "structure": {"cell": {"a": 9.371, "b": 6.01, "c": 7.705}, "sites": [["Rb", "4c", 0.1782, 0.25, 0.1606], ["Br", "4c", 0.0725, 0.25, 0.6853], ["O", "4c", 0.2061, 0.25, 0.5515], ["O", "4c", 0.4225, 0.25, 0.9187], ["O", "8d", 0.0824, 0.0308, 0.8085]], "relaxed_in": "r²SCAN", "starting_structure": "a calculated one from the Materials Cloud three-dimensional crystals database, as copied in the data set Massive Atomic Diversity"}, "values": {"infrared_active_lines": 26, "strongest_line_cm-1": 872, "its_intensity_km_per_mol": 335, "total_intensity_km_per_mol": 1296, "highest_polar_longitudinal_frequency_cm-1": 931, "lines": [{"frequency_cm-1": 37, "symmetry": "B3g", "relative_intensity": null, "raman_active": true, "kinetic_energy": "Rb 47%, O 41%"}, {"frequency_cm-1": 37, "symmetry": "Au", "relative_intensity": null, "raman_active": false, "kinetic_energy": "O 48%, Rb 27%, Br 24%"}, {"frequency_cm-1": 42, "symmetry": "B1g", "relative_intensity": null, "raman_active": true, "kinetic_energy": "Rb 53%, Br 26%, O 20%"}, {"frequency_cm-1": 42, "symmetry": "Ag", "relative_intensity": null, "raman_active": true, "kinetic_energy": "Rb 40%, Br 33%, O 27%", "motion": "shifts BrO₄ groups"}, {"frequency_cm-1": 43, "symmetry": "B3u (∥ a)", "relative_intensity": 2, "raman_active": false, "kinetic_energy": "O 72%", "motion": "turns BrO₄ groups"}, {"frequency_cm-1": 49, "symmetry": "B2g", "relative_intensity": null, "raman_active": true, "kinetic_energy": "Rb 50%, Br 29%, O 20%"}, {"frequency_cm-1": 51, "symmetry": "B2u (∥ b)", "relative_intensity": 5, "raman_active": false, "kinetic_energy": "O 55%, Rb 35%"}, {"frequency_cm-1": 51, "symmetry": "B1u (∥ c)", "relative_intensity": 2, "raman_active": false, "kinetic_energy": "O 55%, Br 28%, Rb 16%"}, {"frequency_cm-1": 52, "symmetry": "Ag", "relative_intensity": null, "raman_active": true, "kinetic_energy": "Rb 50%, O 35%"}, {"frequency_cm-1": 56, "symmetry": "Au", "relative_intensity": null, "raman_active": false, "kinetic_energy": "Rb 50%, O 31%, Br 20%"}, {"frequency_cm-1": 57, "symmetry": "B3u (∥ a)", "relative_intensity": 0, "raman_active": false, "kinetic_energy": "Rb 45%, Br 30%, O 25%"}, {"frequency_cm-1": 67, "symmetry": "B2g", "relative_intensity": null, "raman_active": true, "kinetic_energy": "O 52%, Br 48%", "motion": "shifts BrO₄ groups"}, {"frequency_cm-1": 68, "symmetry": "B3g", "relative_intensity": null, "raman_active": true, "kinetic_energy": "Br 36%, O 34%, Rb 30%", "motion": "shifts BrO₄ groups"}, {"frequency_cm-1": 69, "symmetry": "Ag", "relative_intensity": null, "raman_active": true, "kinetic_energy": "O 51%, Rb 36%"}, {"frequency_cm-1": 70, "symmetry": "B1g", "relative_intensity": null, "raman_active": true, "kinetic_energy": "O 64%, Rb 18%, Br 18%"}, {"frequency_cm-1": 82, "symmetry": "B1u (∥ c)", "relative_intensity": 4, "raman_active": false, "kinetic_energy": "Rb 38%, Br 34%, O 28%", "motion": "shifts BrO₄ groups"}, {"frequency_cm-1": 85, "symmetry": "Ag", "relative_intensity": null, "raman_active": true, "kinetic_energy": "Rb 38%, Br 35%, O 27%", "motion": "shifts BrO₄ groups"}, {"frequency_cm-1": 87, "symmetry": "B1u (∥ c)", "relative_intensity": 0, "raman_active": false, "kinetic_energy": "Rb 93%"}, {"frequency_cm-1": 87, "symmetry": "B3u (∥ a)", "relative_intensity": 1, "raman_active": false, "kinetic_energy": "Rb 60%, O 22%, Br 18%"}, {"frequency_cm-1": 91, "symmetry": "B1g", "relative_intensity": null, "raman_active": true, "kinetic_energy": "O 76%", "motion": "turns BrO₄ groups"}, {"frequency_cm-1": 91, "symmetry": "B3g", "relative_intensity": null, "raman_active": true, "kinetic_energy": "O 83%", "motion": "turns BrO₄ groups"}, {"frequency_cm-1": 94, "symmetry": "Au", "relative_intensity": null, "raman_active": false, "kinetic_energy": "O 90%", "motion": "turns BrO₄ groups"}, {"frequency_cm-1": 94, "symmetry": "B2g", "relative_intensity": null, "raman_active": true, "kinetic_energy": "Rb 49%, Br 27%, O 24%"}, {"frequency_cm-1": 100, "symmetry": "B2g", "relative_intensity": null, "raman_active": true, "kinetic_energy": "Rb 99%"}, {"frequency_cm-1": 101, "symmetry": "B3g", "relative_intensity": null, "raman_active": true, "kinetic_energy": "O 86%", "motion": "turns BrO₄ groups"}, {"frequency_cm-1": 103, "symmetry": "B2u (∥ b)", "relative_intensity": 2, "raman_active": false, "kinetic_energy": "O 81%", "motion": "turns BrO₄ groups"}, {"frequency_cm-1": 104, "symmetry": "Au", "relative_intensity": null, "raman_active": false, "kinetic_energy": "O 77%, Rb 22%", "motion": "turns BrO₄ groups"}, {"frequency_cm-1": 106, "symmetry": "B1g", "relative_intensity": null, "raman_active": true, "kinetic_energy": "O 84%", "motion": "turns BrO₄ groups"}, {"frequency_cm-1": 109, "symmetry": "B2g", "relative_intensity": null, "raman_active": true, "kinetic_energy": "O 90%", "motion": "turns BrO₄ groups"}, {"frequency_cm-1": 111, "symmetry": "B2u (∥ b)", "relative_intensity": 2, "raman_active": false, "kinetic_energy": "O 82%", "motion": "turns BrO₄ groups"}, {"frequency_cm-1": 113, "symmetry": "Ag", "relative_intensity": null, "raman_active": true, "kinetic_energy": "O 47%, Rb 36%, Br 17%"}, {"frequency_cm-1": 114, "symmetry": "B3u (∥ a)", "relative_intensity": 6, "raman_active": false, "kinetic_energy": "Rb 43%, O 42%, Br 15%"}, {"frequency_cm-1": 118, "symmetry": "B1u (∥ c)", "relative_intensity": 2, "raman_active": false, "kinetic_energy": "O 73%", "motion": "turns BrO₄ groups"}, {"frequency_cm-1": 323, "symmetry": "B2g", "relative_intensity": null, "raman_active": true, "kinetic_energy": "O 99%", "motion": "bends BrO₄ groups"}, {"frequency_cm-1": 326, "symmetry": "Ag", "relative_intensity": null, "raman_active": true, "kinetic_energy": "O 100%", "motion": "bends BrO₄ groups"}, {"frequency_cm-1": 328, "symmetry": "B1g", "relative_intensity": null, "raman_active": true, "kinetic_energy": "O 100%", "motion": "bends BrO₄ groups"}, {"frequency_cm-1": 328, "symmetry": "B2u (∥ b)", "relative_intensity": 0, "raman_active": false, "kinetic_energy": "O 100%", "motion": "bends BrO₄ groups"}, {"frequency_cm-1": 329, "symmetry": "B1u (∥ c)", "relative_intensity": 0, "raman_active": false, "kinetic_energy": "O 100%", "motion": "bends BrO₄ groups"}, {"frequency_cm-1": 329, "symmetry": "B3g", "relative_intensity": null, "raman_active": true, "kinetic_energy": "O 100%", "motion": "bends BrO₄ groups"}, {"frequency_cm-1": 331, "symmetry": "Au", "relative_intensity": null, "raman_active": false, "kinetic_energy": "O 100%", "motion": "bends BrO₄ groups"}, {"frequency_cm-1": 338, "symmetry": "B3u (∥ a)", "relative_intensity": 0, "raman_active": false, "kinetic_energy": "O 100%", "motion": "bends BrO₄ groups"}, {"frequency_cm-1": 393, "symmetry": "Au", "relative_intensity": null, "raman_active": false, "kinetic_energy": "O 77%, Br 23%", "motion": "bends BrO₄ groups"}, {"frequency_cm-1": 395, "symmetry": "B2u (∥ b)", "relative_intensity": 25, "raman_active": false, "kinetic_energy": "O 77%, Br 23%", "motion": "bends BrO₄ groups"}, {"frequency_cm-1": 404, "symmetry": "B1u (∥ c)", "relative_intensity": 24, "raman_active": false, "kinetic_energy": "O 78%, Br 22%", "motion": "bends BrO₄ groups"}, {"frequency_cm-1": 405, "symmetry": "B3u (∥ a)", "relative_intensity": 0, "raman_active": false, "kinetic_energy": "O 78%, Br 21%", "motion": "bends BrO₄ groups"}, {"frequency_cm-1": 405, "symmetry": "Ag", "relative_intensity": null, "raman_active": true, "kinetic_energy": "O 79%, Br 21%", "motion": "bends BrO₄ groups"}, {"frequency_cm-1": 406, "symmetry": "B3g", "relative_intensity": null, "raman_active": true, "kinetic_energy": "O 79%, Br 21%", "motion": "bends BrO₄ groups"}, {"frequency_cm-1": 407, "symmetry": "B1g", "relative_intensity": null, "raman_active": true, "kinetic_energy": "O 79%, Br 21%", "motion": "bends BrO₄ groups"}, {"frequency_cm-1": 412, "symmetry": "B3u (∥ a)", "relative_intensity": 27, "raman_active": false, "kinetic_energy": "O 79%, Br 21%", "motion": "bends BrO₄ groups"}, {"frequency_cm-1": 416, "symmetry": "B2g", "relative_intensity": null, "raman_active": true, "kinetic_energy": "O 81%, Br 19%", "motion": "bends BrO₄ groups"}, {"frequency_cm-1": 418, "symmetry": "Ag", "relative_intensity": null, "raman_active": true, "kinetic_energy": "O 79%, Br 21%", "motion": "bends BrO₄ groups"}, {"frequency_cm-1": 428, "symmetry": "B2g", "relative_intensity": null, "raman_active": true, "kinetic_energy": "O 81%, Br 19%", "motion": "bends BrO₄ groups"}, {"frequency_cm-1": 431, "symmetry": "B1u (∥ c)", "relative_intensity": 0, "raman_active": false, "kinetic_energy": "O 83%, Br 17%", "motion": "bends BrO₄ groups"}, {"frequency_cm-1": 824, "symmetry": "B3u (∥ a)", "relative_intensity": 0, "raman_active": false, "kinetic_energy": "O 100%", "motion": "stretches Br–O symmetrically"}, {"frequency_cm-1": 824, "symmetry": "B1u (∥ c)", "relative_intensity": 1, "raman_active": false, "kinetic_energy": "O 100%", "motion": "stretches Br–O symmetrically"}, {"frequency_cm-1": 825, "symmetry": "Ag", "relative_intensity": null, "raman_active": true, "kinetic_energy": "O 100%", "motion": "stretches Br–O symmetrically"}, {"frequency_cm-1": 825, "symmetry": "B2g", "relative_intensity": null, "raman_active": true, "kinetic_energy": "O 100%", "motion": "stretches Br–O symmetrically"}, {"frequency_cm-1": 872, "symmetry": "B2u (∥ b)", "relative_intensity": 100, "raman_active": false, "kinetic_energy": "O 77%, Br 23%", "motion": "stretches Br–O antisymmetrically"}, {"frequency_cm-1": 872, "symmetry": "Au", "relative_intensity": null, "raman_active": false, "kinetic_energy": "O 77%, Br 23%", "motion": "stretches Br–O antisymmetrically"}, {"frequency_cm-1": 880, "symmetry": "B3g", "relative_intensity": null, "raman_active": true, "kinetic_energy": "O 77%, Br 23%", "motion": "stretches Br–O antisymmetrically"}, {"frequency_cm-1": 881, "symmetry": "B1g", "relative_intensity": null, "raman_active": true, "kinetic_energy": "O 77%, Br 23%", "motion": "stretches Br–O antisymmetrically"}, {"frequency_cm-1": 881, "symmetry": "Ag", "relative_intensity": null, "raman_active": true, "kinetic_energy": "O 77%, Br 23%", "motion": "stretches Br–O antisymmetrically"}, {"frequency_cm-1": 883, "symmetry": "B1u (∥ c)", "relative_intensity": 91, "raman_active": false, "kinetic_energy": "O 77%, Br 23%", "motion": "stretches Br–O antisymmetrically"}, {"frequency_cm-1": 889, "symmetry": "B3u (∥ a)", "relative_intensity": 0, "raman_active": false, "kinetic_energy": "O 78%, Br 22%", "motion": "stretches Br–O antisymmetrically"}, {"frequency_cm-1": 896, "symmetry": "Ag", "relative_intensity": null, "raman_active": true, "kinetic_energy": "O 77%, Br 23%", "motion": "stretches Br–O antisymmetrically"}, {"frequency_cm-1": 898, "symmetry": "B3u (∥ a)", "relative_intensity": 89, "raman_active": false, "kinetic_energy": "O 78%, Br 22%", "motion": "stretches Br–O antisymmetrically"}, {"frequency_cm-1": 899, "symmetry": "B2g", "relative_intensity": null, "raman_active": true, "kinetic_energy": "O 77%, Br 23%", "motion": "stretches Br–O antisymmetrically"}, {"frequency_cm-1": 908, "symmetry": "B2g", "relative_intensity": null, "raman_active": true, "kinetic_energy": "O 76%, Br 24%", "motion": "stretches Br–O antisymmetrically"}, {"frequency_cm-1": 926, "symmetry": "B1u (∥ c)", "relative_intensity": 2, "raman_active": false, "kinetic_energy": "O 76%, Br 24%", "motion": "stretches Br–O antisymmetrically"}]}, "ground_state": {"method": "r²SCAN", "program": "dft", "energy_above_hull_meV_per_atom": 253, "magnetic_order": "none"}, "notes_on_the_results": {"notes": ["The second strongest line, at 883 cm⁻¹, is 91% as strong as the strongest, so a small error could make them change places.", "The Born charges, as means over directions and each element's atoms, are 1.28 for Rb, 2.94 for Br and −1.06 for O. A line's dipole needn't follow from the mean Born charges, since their principal values run from −1.62 to −0.71 for O."]}, "run_times": {"this_property": ["r²SCAN DFPT Γ-point phonons, permittivity and Born charges with their ground state (24 atoms, 24 k-points, further k-points of its own for the field's response): 65 s on 16 vCPUs (Intel Xeon)."]}}